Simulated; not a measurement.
{"formula": "NiPd8Au2", "space_group": "P-1", "property": "Mössbauer parameters", "of": {"nucleus": "197Au"}, "method": {"name": "r²SCAN", "program": "dft", "known_error": "Those of linear gold(I) were 11 to 38% too small, and those of square-planar gold(III) up to 1.9 mm/s off, most of all where the measured one is near zero. These runs use the DFT code's usual PAW data, as the ground state did."}, "notes": ["The hyperfine field rests on the calculated magnetic order, leaves out its orbital and dipolar parts, which can be as large, and isn't given as a value. It has hardly been tested at this nucleus, and may be several times off.", "Spin–orbit coupling is left out, which can move the gradients at and beside Au. In our tests it moved some heavy elements' by next to nothing, and Bi's in Bi₂Se₃ by over half.", "The gradients are those of the magnetic state, whose order, uneven filling of the orbitals or slight distortion can give a site a gradient or an asymmetry that the structure's symmetry forbids.", "Where the asymmetry is near 1, the signs and Vzz's axis say little.", "The remaining notes are on the crystal's structure and ground state.", "r²SCAN can give a metal moments that are too large, or that the real one lacks, and can choose the wrong order."], "values": {"sites": {"Au": {"isomer_shift_mm_per_s": null, "quadrupole_splitting_mm_per_s": -0.3, "Vzz_1e21_V_per_m2": -2.48, "asymmetry": 0.94, "Vzz_axis": "at 49° to its shortest bond (to Pd)", "contact_hyperfine_field_T": null}}}, "structure": {"cell": {"a": 4.824, "b": 4.809, "c": 7.313, "alpha": 83.86, "beta": 90.04, "gamma": 80.63}, "sites": [["Ni", "1a", 0, 0, 0], ["Pd", "2i", 0.0912, 0.4507, 0.176], ["Pd", "2i", 0.1794, 0.9073, 0.3546], ["Pd", "2i", 0.2696, 0.3656, 0.5434], ["Pd", "2i", 0.4536, 0.2684, 0.9105], ["Au", "2i", 0.3591, 0.8188, 0.7284]], "relaxed_in": "r²SCAN", "starting_structure": "a calculated one from the Alexandria database"}, "ground_state": {"method": "r²SCAN", "program": "dft", "energy_above_hull_meV_per_atom": 19, "magnetic_order": "ferromagnetic"}, "notes_on_the_results": {"notes": ["The parameters are for atoms at rest. Velocities are for the γ ray of 77.3 keV. The splitting has the sign of eQVzz, for the ground level's tabulated quadrupole moment Q of +547 mb (Stone, IAEA, INDC(NDS)-0833, 2021).", "At Au the isomer shift comes out as +1.39 mm/s.", "At Au the calculation gives a contact hyperfine field of −20.0 T, counted as positive along the crystal's net spin moment.", "By Löwdin's projections in the DFT code, Au's d orbitals hold 9.70 electrons, and dxy + dx²−y² − (dxz + dyz)/2 − dz² is 0.00, with z along the axis of Vzz. These counts move charge from anions to cations, so they compare only between sites with like neighbours, and to about 0.03 electron. A positive imbalance makes Vzz more positive, but uneven p orbitals, which aren't counted, often outweigh it.", "The isomer shift is against a source in Pt, from the density at the nucleus by a straight line that is fitted to the measured shifts of 12 sites. It misses those by nearly a fifth of their range, so the shift isn't given as a value."]}, "run_times": {"this_property": ["r²SCAN single point with electric field gradients (11 atoms, 1,144 k-points, spin-polarised): 9.7 min on 16 vCPUs (Intel Xeon).", "r²SCAN single point with electric field gradients on a coarser k-mesh as a check (11 atoms, 540 k-points, spin-polarised): 9.0 min on 16 vCPUs (Intel Xeon).", "r²SCAN single point (11 atoms, 576 k-points, spin-polarised): 4.0 min on 16 vCPUs (AMD EPYC).", "Together these used 6.0 vCPU-hours."]}}